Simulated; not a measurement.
{"formula": "AgIrS2", "space_group": "P2/c", "property": "relaxed structure and formation energy", "method": {"name": "r²SCAN", "program": "dft", "known_error": "On compounds other than oxides and halides in our tests, it missed measured formation enthalpies by 0.06 eV per atom and volumes by 1.6% on average. Its competing phases and elements may have used any of our builds. Put on one zero, their energies agreed within 0.13 meV per atom in nine of ten, but about one magnetic run in fifty ended in another state."}, "notes": ["A learned potential took the relaxation's first steps, and DFT finished it. No distortion of lower symmetry was looked for, except any that an order of spins or orbitals brings, so the crystal may be unstable against one.", "The values with spin–orbit coupling rest on a further run, with no atom moved. All the others leave it out.", "The hull is built from a list of measured and predicted phases of these elements, in the same method. Most of those were relaxed by a learned potential and then loosely by DFT, which in a few left the potential's cell as it was.", "In our tests the cohesive energies of 22 transition metals missed by 0.4 eV per atom on average, and a compound carries its elements' errors in proportion.", "The formation energy is relative to fcc Ag, fcc Ir and orthorhombic S₈.", "r²SCAN puts Cu's and Ag's filled d levels too high, so such a compound's gap is typically 0.6 to 1.1 eV too narrow, and can close."], "values": {"formation_energy_eV_per_atom": -0.363, "energy_above_hull_meV_per_atom": 32, "cohesive_energy_eV_per_atom": 4.34, "band_gap_eV": 0.83, "gap_is_direct": false, "least_direct_gap_eV": 1.04, "density_g_per_cm3": 7.95, "volume_Å3_per_atom": 19.02, "magnetic_order": "none", "formation_energy_with_spin_orbit_eV_per_atom": -0.365, "band_gap_with_spin_orbit_eV": 0.88, "least_direct_gap_with_spin_orbit_eV": 1.04, "dimensions_of_bonding": 3, "is_polar": false, "nearest_neighbours_Å": {"Ir–S": 2.36, "Ag–S": 2.41}, "neighbours": {"Ag": "2 S at 2.41 Å (180° apart) and 2 Ag at 3.11 Å [2 more S at 3.52 Å]", "Ir": "6 S (2 at 2.36, 2 at 2.37 and 2 at 2.41 Å) [IrS₆ octahedron, angles 82 to 98°]", "S": "3 Ir (1 at 2.36, 1 at 2.37 and 1 at 2.41 Å) and 1 Ag at 2.41 Å"}, "shortest_distances_of_other_pairs_Å": {"Ir–Ir": 3.57, "Ag–Ir": 3.68}, "lowest_mixture_of_other_formulas": [{"formula": "AgIr4S8", "space_group": "C2/m", "share_of_atoms": 0.812, "formation_energy_eV_per_atom": -0.483, "structure_is_by_analogy": true}, {"formula": "Ag", "share_of_atoms": 0.188}], "energy_above_that_mixture_meV_per_atom": 29}, "structure": {"cell": {"a": 6.953, "b": 3.572, "c": 6.21, "beta": 99.47}, "sites": [["Ag", "2a", 0, 0, 0], ["Ir", "2f", 0.5, 0.2482, 0.25], ["S", "4g", 0.3282, 0.2426, 0.5504]], "relaxed_in": "r²SCAN", "before_relaxation": {"source": "a calculated one from the Alexandria database", "space_group": "P2/c", "cell": {"a": 6.986, "b": 3.603, "c": 6.27, "beta": 99.5}, "sites": [["Ag", "2a", 0, 0, 0], ["Ir", "2f", 0.5, 0.2492, 0.25], ["S", "4g", 0.3305, 0.2416, 0.5508]]}}, "notes_on_the_results": {"notes": ["Through its 6 S, Ir shares edges with 6 Ir. That count leaves out Ag.", "The crystal lies 32 meV per atom above another structure of this formula, one from Alexandria in space group P2_1/m. That structure has a formation energy of −0.395 eV per atom and 19.6 Å³ per atom, and is listed with 8 atoms in its primitive cell. On its own mesh of k-points, that structure's gap is 1.2 eV in r²SCAN.", "No moments survive from a start with parallel spins.", "The band gap is indirect, from the zone-boundary point k = (0, 0.5, 0) to a point near k = (0.41, 0, 0.4). The least direct gap lies at the zone-boundary point k = (0, 0.5, 0). Here k is in the reciprocal axes of the conventional cell."]}, "run_times": {"relaxation_and_ground_state": ["The learned potential PET-MAD, first guess at the structure, which DFT may not use (8 atoms): 14 s on 4 vCPUs (AMD EPYC).", "r²SCAN single point, 3 runs (8 atoms): from 4 s (80 k-points) to 18 s (252 k-points) on 4 vCPUs, summing to 39 s.", "r²SCAN relaxation (8 atoms, 72 k-points, 5 steps): 15 s on 4 vCPUs (Intel Xeon).", "r²SCAN single point with band energies (8 atoms, 150 k-points, bands at 229 k-points): 5 s on 16 vCPUs (AMD EPYC).", "r²SCAN single point with band energies, 2 runs (8 atoms, 150 k-points): 14 s (bands at 40 k-points) and 17 s (bands at 25 k-points) on 4 vCPUs (Intel Xeon).", "r²SCAN+SOC single point with band energies (8 atoms, 80 k-points, bands at 14 k-points): 6 s on 16 vCPUs (AMD EPYC).", "Together these used 9.5 vCPU-minutes."]}}